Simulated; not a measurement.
{"reaction": "[Bi(H₂O)₈]³⁺ + C₃H₃N₂⁻ ⇌ [Bi(C₃H₄N₂)(OH)(H₂O)₄]²⁺ + 3 H₂O", "what": "Binding of C₃H₃N₂⁻, to give Bi(III) with 1 × pyrazole, at a net charge of +2", "ligand": {"name": "pyrazole", "as_a_neutral_molecule": "C₃H₄N₂", "SMILES_without_its_movable_protons,_and_with_its_donors_numbered": "c1cc[n-:1][n:2]1"}, "about": "An equilibrium in water at 25 °C and infinite dilution, of the sort that decides what wet etches, cleans and polishes dissolve and keep in solution. A complex here has one central atom, and is given in its lowest form found, with whatever number of bound waters that has. Ions and ligands are crossed to fill series, so many of these species would really precipitate, polymerise or react further, or form too slowly to be seen, and none of that is considered.", "series": ["Binding of C₃H₃N₂⁻, to give M(III) with 1 × pyrazole, at a net charge of +2", "Binding of L, with a charge of −1, to give Bi(III) with 1 × L, at a net charge of +2", "Binding of C₃H₃N₂⁻, to give Bi(III) with n × pyrazole, at a net charge of +3 − n"], "method": {"solvent": "There are two models of the water, both inside a continuum. The fuller one gives each solute 12 explicit outer waters, beyond any that are bound to its centre. The other has no outer waters. The continuum has no hydrogen bonds, and hydrates small or highly charged ions too weakly, so without outer waters a reaction that neutralises charge is often too favourable by many powers of ten.", "structures": "The learned potential OrbMol-v2, with a cheap continuum and corrections from DFT, searched the number of bound waters, the donors, the protons' places, the shape and the conformation. The lowest forms were then relaxed in B3LYP-D4 by PySCF, in C-PCM water with SMD's radii, with def2-SVP on H to F, def2-TZVP on heavier atoms (less the main groups' f functions), and diffuse functions on N, chalcogens and halogens. They were ranked by their free energy in ωB97M-V, the main method, less 8 kJ/mol for each bound water, which is our estimate of its gain from outer waters. The lowest was given outer waters, as were any close second and any likely form with one or two more bound waters, which may last only among outer ones. The lowest of those was then taken, by that method and the potential's vibrations, or by DFT's own where those were in doubt. It's used in every method. The model with no outer waters uses the form from which that cluster was begun, which needn't be its own lowest. Except under its clusters, a species is described below as it is with no outer waters.", "outer_waters": "The learned potential searched about 250 arrangements of the outer waters on that form, and B3LYP-D4 relaxed the whole of the likeliest cluster in which the solute keeps its protons and ligands. Its vibrations are from one-sided differences of DFT's forces, less the potential's estimate of their anharmonic error. A solute X has the chemical potential of X(H₂O)₁₂, less that of (H₂O)₁₂ at a twelfth of the liquid's concentration. One minimum so stands for the liquid's many arrangements. Bound waters may come off as it relaxes, which leaves more than 12 outer ones, and those further ones are subtracted at water's own chemical potential. The solute's conformation isn't searched again among the waters, so it may keep an inner hydrogen bond that they would really open. A free ligand, or an ion with only water's ligands, usually has the mean of two or three independent searches. Any CCSD(T) value with outer waters is ωB97M-V's, plus what CCSD(T) changes in the reaction without them, in which each proton is for this counted as H₃O⁺ less H₂O. There is none if a species has another form among the waters.", "free_energies": "All methods share the terms for nuclear motion: a rigid rotor with B3LYP-D4's unscaled harmonic vibrations, from differences of its forces, with Grimme's free-rotor entropy for modes under about 100 cm⁻¹. Small imaginary wavenumbers, which waters' nearly free turns often give, count as real. The terms include the spin's multiplicity and the symmetry number, which for a complex and its clusters is that of its donors on the nearest ideal polyhedron, halved if it's chiral and its ligand isn't. A linear complex has the whole molecule's, if that is larger. Other forms, conformers and orbital degeneracy aren't counted. Solutes are at 1 mol/L, and water is the pure liquid.", "energies": "Final energies are single points by PySCF, in the def2-TZVPD basis with density fitting, in SMD's continuum of water at 25 °C, with SMD18's radii for Br and I and at least 2 Å for each metal. Elements past Kr have def2's scalar-relativistic core potentials, and there is no other relativity, no spin–orbit coupling and no counterpoise correction. The second continuum is C-PCM, with 1.2 times the van der Waals radii (1.32 Å for H, and at least 2.4 Å for metals) and no surface tensions. The values in a vacuum are on the same structures. There most ions with two or more negative charges don't bind their last electrons, which only the basis holds in. CCSD(T) is a composite estimate of its basis limit in a vacuum, with ωB97M-V's solvation energy added: Hartree–Fock in quadruple zeta, MP2's correlation extrapolated from triple and quadruple zeta (both by PySCF), and Psi4's DLPNO-CCSD(T) less its local MP2 in triple zeta, with its normal cut-offs, but for a tight one on pairs and looser ones on triples. The bases are jun-cc-pV(n+d)Z for H, B to F and Al to Cl, cc-pwCVnZ for the d block, and aug-cc-pwCVnZ less its highest diffuse shell for the heavier p block, with core potentials from Cu on. The d block's outer cores and the heavier p block's d shells are correlated, and other cores are frozen. On 14 small reactions of ours, the local approximation was 0.014 eV (0.6% of their mean size) from canonical CCSD(T) on average, and at most 0.04 eV (3%), and bound every complex a little too weakly.", "water": "With outer waters, a water molecule's chemical potential is the step from (H₂O)₁₂ to (H₂O)₁₃, by the means of about 16 searches of each. Without them, it's that of one molecule in the continuum, at 55.34 mol/L.", "properties": "Charges, spins and Wiberg's bond orders are of ωB97M-V's orbitals in SMD, in intrinsic atomic orbitals that are built on the free atoms' Hartree–Fock orbitals. The frontier levels are that calculation's too, where the lowest empty one is often a diffuse state, and the dipole is about the centre of mass.", "tests": "Of 464 species that were searched again with twice the starts, 13 came out over 14 kJ/mol lower with outer waters, which is 2.5 powers of ten in a constant, and 13 as much higher. The largest fall was 25 kJ/mol. Of 925 searches of outer waters on ions that had several, 1 ended over 25 kJ/mol above their middle one, or the lower of two. Such a stray is left out, but wouldn't be noticed in a complex with a ligand, which nearly always has only one. In 189 reactions with no outer waters, ωB97M-V/def2-QZVPPD was 2.9 kJ/mol from the main method on average (4.2% of their free energies' mean size). In 189 reactions with no outer waters, ωB97M-V by Psi4 was 0.9 kJ/mol from the main method on average (1.3% of their free energies' mean size).", "runs": "The runs below include those on rival forms, whose warnings needn't apply to the forms that are used."}, "results": [{"model": "with 12 outer waters", "equation": "[Bi(H₂O)₈]³⁺ + C₃H₃N₂⁻ ⇌ [Bi(C₃H₄N₂)(OH)(H₂O)₄]²⁺ + 3 H₂O", "known_error": "Against 553 binding constants that were measured, or follow from measured constants, ωB97M-V's values with 12 outer waters were 2.5 powers of ten off on average (50% of their mean size), with a mean error of +1.8. The other methods' average misses were: PBE0-D3(BJ) 3.3, r²SCAN-D4 2.9, CCSD(T) 2.5 (on 131). Between like-charged cases that differ only in the ion or the ligand, the 2741 changes were off by 67% of their measured mean size, and 92% of the 1754 of a power of ten or more had the right sign. Within one oxidation state, the 2708 changes were off by 67% of their measured mean size, and 92% of the 1736 of a power of ten or more had the right sign. The check of ωB97M-V, whose marks were 2 powers of ten, 50% and 85%, was missed. For the 270 with a ligand that we class, like this one, as binding by one donor, the mean error was +0.3, with a standard deviation of 1.9. For the 51 with this case's charges, the mean error was +0.3, with a standard deviation of 2.1. For the 3 with this ion, the mean error was +3.4. Too few have this ligand to give an error for those.", "scatter": "Independent searches of one solute's outer waters scatter by about 6 kJ/mol, which here is a standard deviation of about 1.4 in the value.", "log₁₀ K of binding": {"ωB97M-V": 13.8, "PBE0-D3(BJ)": 13.3, "r²SCAN-D4": 11.3, "CCSD(T)": 15.8}, "agreement": "The 4 methods agree in sign, and span 4.5, or 33% of ωB97M-V's value. They share the structures and the model of the water, whose errors aren't in that spread."}, {"model": "with no outer waters", "equation": "[Bi(H₂O)₈]³⁺ + C₃H₃N₂⁻ ⇌ [Bi(C₃H₄N₂)(OH)(H₂O)₄]²⁺ + 3 H₂O", "known_error": "Against 553 binding constants that were measured, or follow from measured constants, ωB97M-V's values with no outer waters were 9.3 powers of ten off on average (185% of their mean size), with a mean error of +9.3. The other methods' average misses were: PBE0-D3(BJ) 10.0, r²SCAN-D4 10.1, LC-ωPBE-D3(BJ) 10.4, CCSD(T) 9.1 (on 188). Between like-charged cases that differ only in the ion or the ligand, the 2741 changes were off by 121% of their measured mean size, and 93% of the 1754 of a power of ten or more had the right sign. Within one oxidation state, the 2708 changes were off by 120% of their measured mean size, and 93% of the 1736 of a power of ten or more had the right sign. The check of ωB97M-V, whose marks were 2 powers of ten, 50% and 85%, was missed. For the 270 with a ligand that we class, like this one, as binding by one donor, the mean error was +6.9, with a standard deviation of 5.1. For the 51 with this case's charges, the mean error was +10.5, with a standard deviation of 5.4. For the 3 with this ion, the mean error was +9.9. Too few have this ligand to give an error for those.", "log₁₀ K of binding": {"ωB97M-V": 23.4, "PBE0-D3(BJ)": 24.4, "r²SCAN-D4": 22.7, "LC-ωPBE-D3(BJ)": 26.6, "CCSD(T)": 25.4}, "agreement": "The 5 methods agree in sign, and span 3.9, or 17% of ωB97M-V's value. They share the structures and the model of the water, whose errors aren't in that spread.", "in_another_continuum": {"ωB97M-V in C-PCM": 29.0}}], "free_energy's_parts_kJ_per_mol": {"ωB97M-V energy in a vacuum": -1268.0, "ωB97M-V SMD solvation": 1166.4, "B3LYP-D4 nuclear motion, with spin and symmetry": -32.1, "total with no outer waters": -133.7, "ωB97M-V change to the model with outer waters": 54.9, "total with 12 outer waters": -78.8}, "species": [{"species": "[Bi(H₂O)₈]³⁺", "spin": "singlet", "coordination_number": 8, "shape": "square antiprismatic", "bonds_to_the_centre": [{"donor": "H₂O", "B3LYP-D4_lengths_Å": [2.504, 2.509, 2.511, 2.514, 2.514, 2.516, 2.525, 2.53], "ωB97M-V_bond_orders": [0.24, 0.24, 0.23, 0.23, 0.23, 0.23, 0.23, 0.23]}], "ωB97M-V_charges_e": {"Bi": 1.86, "H₂O, on average": 0.14}, "most_positive_proton": {"on": "O", "ωB97M-V_charge_e": 0.435, "B3LYP-D4_bond_length_Å": 0.972}, "ωB97M-V_levels_eV": {"highest filled": -11.112, "lowest empty": 0.342}, "ωB97M-V_dipole_D": 4.78, "ωB97M-V_SMD_solvation_energy_kJ_per_mol": -1848.2, "CCSD_T1_diagnostic": 0.0111, "B3LYP-D4_zero_point_energy_kJ_per_mol": 506.8, "B3LYP-D4_symmetric_stretch_of_the_bonds_to_the_centre_cm⁻¹": 307, "symmetry_number": 8, "searched": {"relaxations by the learned potential": 264, "constitutions ranked by DFT": 14, "forms that DFT began to relax": 6}, "other_forms": [{"form": "[Bi(H₂O)₉]³⁺", "spin": "singlet", "shape": "tricapped trigonal prismatic", "donors": {"H₂O": 9}, "free_energy_above_it_with_no_outer_waters_kJ_per_mol": {"ωB97M-V": 1.1, "PBE0-D3(BJ)": 6.5, "r²SCAN-D4": 0.2, "LC-ωPBE-D3(BJ)": 7.2}}, {"form": "[Bi(H₂O)₇]³⁺", "spin": "singlet", "shape": "capped trigonal prismatic", "donors": {"H₂O": 7}, "free_energy_above_it_with_no_outer_waters_kJ_per_mol": {"ωB97M-V": 16.7, "PBE0-D3(BJ)": 12.4, "r²SCAN-D4": 18.5, "LC-ωPBE-D3(BJ)": 12.3}}], "forms_compared_with_outer_waters": {"about": "Each is from its own search, and as DFT left it. Their free energies are by ωB97M-V and the learned potential's vibrations, and are unsure by about 10 kJ/mol. ", "forms": [{"form": "[Bi(H₂O)₈]³⁺", "spin": "singlet", "shape": "square antiprismatic", "donors": {"H₂O": 8}, "free_energy_kJ_per_mol": 0}, {"form": "[Bi(H₂O)₈]³⁺", "spin": "singlet", "shape": "dodecahedral", "donors": {"H₂O": 8}, "free_energy_kJ_per_mol": 7}]}, "its_clusters_with_outer_waters": [{"hydrogen_bonds_given_to_the_outer_waters": 15, "hydrogen_bonds_taken_from_them": 6, "ωB97M-V_charge_on_them_e": 0.73, "B3LYP-D4_bonds_to_the_centre_Å": {"H₂O": [2.469, 2.471, 2.498, 2.564, 2.564, 2.583, 2.588, 2.599]}, "ωB97M-V_chemical_potential_less_that_with_no_outer_waters_kJ_per_mol": -25.7}, {"hydrogen_bonds_given_to_the_outer_waters": 16, "hydrogen_bonds_taken_from_them": 6, "ωB97M-V_charge_on_them_e": 0.73, "B3LYP-D4_bonds_to_the_centre_Å": {"H₂O": [2.464, 2.497, 2.508, 2.54, 2.566, 2.571, 2.582, 2.61]}, "ωB97M-V_chemical_potential_less_that_with_no_outer_waters_kJ_per_mol": -30.3}]}, {"species": "C₃H₃N₂⁻", "spin": "singlet", "ωB97M-V_most_negative_donor's_charge_e": -0.42, "ωB97M-V_levels_eV": {"highest filled": -8.296, "lowest empty": 1.529}, "ωB97M-V_dipole_D": 5.04, "ωB97M-V_SMD_solvation_energy_kJ_per_mol": -266.8, "CCSD_T1_diagnostic": 0.0121, "B3LYP-D4_zero_point_energy_kJ_per_mol": 150.2, "symmetry_number": 2, "searched": {"relaxations by the learned potential": 132, "constitutions ranked by DFT": 1, "forms that DFT began to relax": 1}, "its_clusters_with_outer_waters": [{"hydrogen_bonds_given_to_the_outer_waters": 0, "hydrogen_bonds_taken_from_them": 4, "ωB97M-V_charge_on_them_e": -0.35, "ωB97M-V_chemical_potential_less_that_with_no_outer_waters_kJ_per_mol": -16.6}, {"hydrogen_bonds_given_to_the_outer_waters": 0, "hydrogen_bonds_taken_from_them": 4, "ωB97M-V_charge_on_them_e": -0.35, "ωB97M-V_chemical_potential_less_that_with_no_outer_waters_kJ_per_mol": -19.3}, {"hydrogen_bonds_given_to_the_outer_waters": 0, "hydrogen_bonds_taken_from_them": 4, "ωB97M-V_charge_on_them_e": -0.35, "ωB97M-V_chemical_potential_less_that_with_no_outer_waters_kJ_per_mol": -20.1}]}, {"species": "[Bi(C₃H₄N₂)(OH)(H₂O)₄]²⁺", "spin": "singlet", "coordination_number": 6, "shape": "pentagonal pyramidal", "bonds_to_the_centre": [{"donor": "ring N of C₃H₄N₂", "B3LYP-D4_lengths_Å": [2.412], "ωB97M-V_bond_orders": [0.39]}, {"donor": "OH", "B3LYP-D4_lengths_Å": [2.116], "ωB97M-V_bond_orders": [0.73]}, {"donor": "H₂O", "B3LYP-D4_lengths_Å": [2.518, 2.529, 2.58, 2.589], "ωB97M-V_bond_orders": [0.23, 0.22, 0.2, 0.19]}], "ωB97M-V_charges_e": {"Bi": 1.77, "C₃H₄N₂": 0.24, "H₂O, on average": 0.13, "OH": -0.52}, "the_ligands'_movable_protons_are_on": {"ring N": 1}, "most_positive_proton": {"on": "O", "ωB97M-V_charge_e": 0.433, "B3LYP-D4_bond_length_Å": 0.972}, "ωB97M-V_levels_eV": {"highest filled": -10.012, "lowest empty": 0.481}, "ωB97M-V_dipole_D": 5.65, "ωB97M-V_SMD_solvation_energy_kJ_per_mol": -856.2, "CCSD_T1_diagnostic": 0.0135, "B3LYP-D4_zero_point_energy_kJ_per_mol": 478.4, "symmetry_number": 1, "searched": {"relaxations by the learned potential": 528, "constitutions ranked by DFT": 57, "forms that DFT began to relax": 15}, "other_forms": [{"form": "[Bi(C₃H₄N₂)(OH)(H₂O)₅]²⁺", "spin": "singlet", "shape": "pentagonal bipyramidal", "donors": {"ring N of C₃H₄N₂": 1, "H₂O": 5, "OH": 1}, "the_ligands'_movable_protons_are_on": {"ring N": 1}, "free_energy_above_it_with_no_outer_waters_kJ_per_mol": {"ωB97M-V": 4.4, "PBE0-D3(BJ)": 3.6, "r²SCAN-D4": 2.6, "LC-ωPBE-D3(BJ)": 6.8}}, {"form": "[Bi(C₃H₄N₂)(OH)(H₂O)₃]²⁺", "spin": "singlet", "shape": "square pyramidal", "donors": {"ring N of C₃H₄N₂": 1, "H₂O": 3, "OH": 1}, "the_ligands'_movable_protons_are_on": {"ring N": 1}, "free_energy_above_it_with_no_outer_waters_kJ_per_mol": {"ωB97M-V": 0.1, "PBE0-D3(BJ)": -2.7, "r²SCAN-D4": 2.2, "LC-ωPBE-D3(BJ)": -3.7}}], "B3LYP-D4_harmonic_wavenumbers_cm⁻¹": "40 47 54 63 65 81 84 98 122 134 135 144 152 160 165 180 199 204 206 220 227 260 389 432 441 458 486 504 507 557 579 608 643 694 784 854 897 922 939 954 1051 1064 1135 1204 1286 1401 1439 1519 1558 1565 1573 1576 1581 3258 3269 3281 3530 3736 3738 3740 3742 3786 3815 3817 3819 3821", "B3LYP-D4_atoms_Å": "Bi 0.000 0.000 0.000; C 3.090 3.266 -0.542; C 2.406 3.562 -1.718; C 1.344 2.644 -1.761; N 1.387 1.851 -0.682; N 2.447 2.238 0.044; H 3.975 3.706 -0.085; H 2.646 4.336 -2.443; H 0.560 2.514 -2.505; O -1.210 2.055 0.808; O -1.678 -0.609 1.863; O 1.376 0.184 1.597; O 0.170 -2.504 0.639; O 1.824 -0.980 -1.453; H 2.648 1.751 0.920; H -0.703 2.877 0.696; H -1.434 2.017 1.753; H -1.636 -1.571 1.990; H -2.601 -0.421 1.620; H 1.217 -0.496 2.273; H -0.196 -3.083 -0.051; H 1.091 -2.793 0.750; H 1.822 -1.951 -1.419; H 2.720 -0.717 -1.180", "forms_compared_with_outer_waters": {"about": "Each is from its own search, and as DFT left it. Their free energies are by ωB97M-V and the learned potential's vibrations, and are unsure by about 10 kJ/mol. ", "forms": [{"form": "[Bi(C₃H₄N₂)(OH)(H₂O)₄]²⁺", "spin": "singlet", "shape": "pentagonal pyramidal", "donors": {"ring N of C₃H₄N₂": 1, "H₂O": 4, "OH": 1}, "the_ligands'_movable_protons_are_on": {"ring N": 1}, "free_energy_kJ_per_mol": 0}, {"form": "[Bi(C₃H₄N₂)(OH)(H₂O)₆]²⁺", "spin": "singlet", "shape": "dodecahedral", "donors": {"ring N of C₃H₄N₂": 1, "H₂O": 6, "OH": 1}, "the_ligands'_movable_protons_are_on": {"ring N": 1}, "free_energy_kJ_per_mol": 6}, {"form": "[Bi(C₃H₄N₂)(OH)(H₂O)₅]²⁺", "spin": "singlet", "shape": "pentagonal bipyramidal", "donors": {"ring N of C₃H₄N₂": 1, "H₂O": 5, "OH": 1}, "the_ligands'_movable_protons_are_on": {"ring N": 1}, "free_energy_kJ_per_mol": 12}]}, "its_clusters_with_outer_waters": [{"hydrogen_bonds_given_to_the_outer_waters": 9, "hydrogen_bonds_taken_from_them": 2, "ωB97M-V_charge_on_them_e": 0.46, "B3LYP-D4_bonds_to_the_centre_Å": {"ring N of C₃H₄N₂": [2.477], "OH": [2.133], "H₂O": [2.505, 2.517, 2.525, 2.531]}, "ωB97M-V_chemical_potential_less_that_with_no_outer_waters_kJ_per_mol": -18.9}], "the_first_cluster's_B3LYP-D4_atoms_Å": "Bi 0.000 0.000 0.000; C 2.894 3.542 0.113; C 2.591 3.731 -1.233; C 1.670 2.710 -1.542; N 1.436 1.966 -0.458; N 2.181 2.477 0.530; H 3.554 4.079 0.791; H 2.985 4.496 -1.897; H 1.172 2.482 -2.482; O -1.412 2.006 0.504; O -1.985 -0.791 1.345; O 1.044 0.272 1.840; O 0.049 -2.488 0.374; O 2.251 -0.773 -0.861; H 2.129 2.031 1.449; H -1.005 2.905 0.419; H -1.778 1.955 1.417; H -1.708 -1.506 1.967; H -2.323 -0.073 1.927; H 0.497 0.122 2.645; H -0.096 -2.875 -0.524; H 0.934 -2.807 0.662; H 2.297 -1.731 -1.124; H 2.885 -0.687 -0.112; O -0.337 -0.940 -3.545; H 0.596 -0.603 -3.583; H -0.845 -0.240 -3.106; O -2.357 1.399 2.999; H -1.707 0.978 3.613; H -3.130 1.647 3.527; O 2.282 -0.134 -3.568; H 2.387 -0.162 -2.593; H 2.772 -0.928 -3.873; O -0.429 -0.100 4.177; H 0.017 -0.068 5.036; H -0.705 -1.040 4.035; O 3.422 -0.842 1.601; H 4.141 -0.393 2.069; H 2.570 -0.386 1.854; O -1.216 -2.557 3.349; H -0.488 -3.221 3.228; H -1.928 -3.023 3.813; O 2.597 -3.432 1.117; H 3.010 -2.567 1.343; H 2.760 -3.558 0.160; O 0.783 -4.378 3.008; H 1.463 -4.096 2.355; H 1.275 -4.572 3.821; O -0.214 -3.289 -2.211; H -0.838 -3.935 -2.573; H -0.334 -2.448 -2.729; O 2.494 -3.346 -1.716; H 1.557 -3.491 -1.980; H 2.975 -3.176 -2.555; O 3.657 -2.549 -4.142; H 3.395 -3.062 -4.923; H 4.624 -2.485 -4.200; O -0.520 4.588 0.300; H -0.239 4.937 1.160; H 0.247 4.727 -0.279"}], "run_times": ["a search by a learned potential (OrbMol-v2, with a cheap continuum), with single points by B3LYP-D4 in C-PCM water in PySCF, 4 runs (3 to 28 atoms): 18 to 523 s each on 8 vCPUs (AMD EPYC, Intel Xeon).", "relaxation of the likeliest forms by B3LYP-D4 in C-PCM water, in PySCF, 3 runs (24 to 28 atoms): 273 to 1,061 s each on 8 vCPUs (AMD EPYC, Intel Xeon).", "a search by a learned potential (OrbMol-v2, with a cheap continuum), with single points and forces by B3LYP-D4 in C-PCM water in PySCF, 3 runs (27 to 30 atoms): 463 to 1,433 s each on 8 vCPUs (AMD EPYC).", "relaxation of the likeliest forms by B3LYP-D4 in C-PCM water, in PySCF, 2 runs (3 to 8 atoms): 17 to 24 s each on 4 vCPUs (AMD EPYC).", "vibrations by B3LYP-D4 in C-PCM water, in PySCF, 2 runs (3 to 8 atoms): 5 to 60 s each on 4 vCPUs (AMD EPYC).", "def2-TZVPD single points in PySCF, in four functionals in SMD water, and in ωB97M-V also in C-PCM and a vacuum, 13 runs (3 to 28 atoms): 11 to 1,517 s each on 4 vCPUs (AMD EPYC, Intel Xeon).", "vibrations by B3LYP-D4 in C-PCM water, in PySCF, 6 runs (21 to 28 atoms): 353 to 807 s each on 16 vCPUs (AMD EPYC, Intel Xeon).", "a search of outer waters by a learned potential (OrbMol-v2, with a cheap continuum), 10 runs (44 to 66 atoms): 581 to 1,641 s each on 32 vCPUs (AMD EPYC, Intel Xeon).", "relaxation with outer waters by B3LYP-D4 in C-PCM water, in PySCF, 8 runs (44 to 64 atoms): 412 to 2,004 s each on 16 vCPUs (AMD EPYC, Intel Xeon).", "def2-TZVPD single points in PySCF, in three functionals in SMD water, 7 runs (60 to 66 atoms): 765 to 1,512 s each on 32 vCPUs (AMD EPYC, Intel Xeon).", "vibrations with outer waters by B3LYP-D4 in C-PCM water, in PySCF, 12 runs (44 to 61 atoms): 1,230 to 2,196 s each on 32 vCPUs (AMD EPYC, Intel Xeon).", "def2-TZVPD single points in PySCF, in three functionals in SMD water, 3 runs (44 atoms): 518 to 764 s each on 16 vCPUs (AMD EPYC).", "relaxation of the likeliest forms by B3LYP-D4 in C-PCM water, in PySCF (30 atoms): 803 s on 16 vCPUs (Intel Xeon).", "a search for forms with more bound waters by a learned potential (OrbMol-v2, with a cheap continuum), with single points by B3LYP-D4 in C-PCM water in PySCF (30 atoms): 170 s on 8 vCPUs (AMD EPYC).", "relaxation with outer waters by B3LYP-D4 in C-PCM water, in PySCF, 2 runs (63 to 66 atoms): 623 to 910 s each on 32 vCPUs (AMD EPYC)."]}